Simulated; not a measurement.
{"formula": "Cs3CuMn2Cl9", "space_group": "C2/m", "property": "Bader charges", "method": {"name": "r²SCAN+U+rVV10 (U = 1.7 eV on Mn), with Bader's analysis of the density", "program": "our DFT code", "known_error": "In our tests on over 100 crystals, our DFT code's and VASP's mean charges of an element differed by 0.01 e in the median, and by about 0.3 e at most, in perchlorates, where our DFT code's match a calculation with all the electrons."}, "notes": ["Sites are numbered by element in the order of the structure's list, and are given only where an element's atoms differ by 0.05 e or more.", "A Bader charge is not an oxidation state: in a salt it's usually smaller, and in an alloy it also counts how the atoms share the space.", "Our own script averages the atoms' charges, and gives any maximum of the density on a bond between two like atoms of a non-metal or metalloid to those atoms.", "The remaining notes are on the crystal's structure and ground state.", "r²SCAN binds monovalent Cu in halides too weakly against divalent Cu and the metal, by 0.3 to 0.5 eV for each Cu atom in our tests against measurement. So it makes the real CuCl, CuBr and CuI unstable, and halides with less Cu too stable.", "r²SCAN+U+rVV10 can choose the wrong magnetic order, or give one to a crystal that really has none."], "caution": "The crystal's structure or ground state is in some doubt; see the notes after the results.", "values": {"mean_charges_e": {"Cs": 0.87, "Cu": 1.0, "Mn": 1.48, "Cl": -0.73}, "charges_of_unlike_sites_e": {"Cl1": -0.77, "Cl2": -0.77, "Cl3": -0.75, "Cl4": -0.69}, "mean_basin_volumes_Å3": {"Cs": 33.5, "Cu": 11.1, "Mn": 11.2, "Cl": 27.7}}, "structure": {"cell": {"a": 12.5, "b": 7.022, "c": 8.732, "beta": 92.18}, "sites": [["Cs", "2a", 0, 0, 0], ["Cs", "4i", 0.3304, 0, 0.666], ["Cu", "2c", 0, 0, 0.5], ["Mn", "4i", 0.3364, 0, 0.1711], ["Cl", "2b", 0, 0.5, 0], ["Cl", "4e", 0.25, 0.25, 0], ["Cl", "4i", 0.1811, 0, 0.3293], ["Cl", "8j", 0.0747, 0.2384, 0.6611]], "relaxed_in": "r²SCAN+U+rVV10 (U = 1.7 eV on Mn)", "starting_structure": "a calculated one from the Alexandria database"}, "ground_state": {"method": "r²SCAN+U+rVV10", "program": "our DFT code", "energy_above_hull_meV_per_atom": 15, "magnetic_order": "antiferromagnetic"}, "notes_on_the_results": {"notes": ["The remaining notes are on the crystal's structure and ground state.", "The crystal's relaxation began in space group P-3m1 with 15 atoms in the primitive cell, and didn't keep that symmetry.", "Against the structure on which the magnetic orders were first compared, the lowest one's relaxation strains the crystal by up to 3.1% and shifts atoms by up to 0.21 Å.", "The crystal has moments on Cu, which has no U, and in our tests on such compounds the gap in r²SCAN+U+rVV10 was typically a third of HSE06's."]}, "run_times": {"this_property": ["Our DFT code, r²SCAN+U+rVV10 single point with Bader charges (30 atoms, 144 k-points, spin-polarised): 3.8 min on 16 vCPUs (Intel Xeon)."]}}